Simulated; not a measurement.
{"formula": "BaTiF5", "space_group": "C2/c", "property": "electronic permittivity and Born charges", "method": {"name": "HSE06 perturbation theory, with the ions held, on the structure from r²SCAN+U (U = 1.4 eV on Ti), in its magnetic order", "program": "dft", "known_error": "In our tests of HSE06 on 15 magnetic insulators, beside four in which it gave no value or didn't finish, the electronic permittivity was typically 6% from the measured one, and no crystal's mean error was much over 10%, except in two compounds of Eu, whose values were 20 and 51% too high."}, "notes": ["The indices and the reflectance, at normal incidence, hold well below the gap and above the vibrations, and the polarisability is by Clausius and Mossotti's relation. A single permittivity is a mean over directions, and the single index and the reflectance follow from the mean electronic permittivity. The principal indices are listed lowest first, and the birefringence is their spread.", "Tensors have x along a and y in the plane of a and b, and a Born tensor is that of the atom at its site's listed position, with a row for each direction of the field. An element's sites are numbered in the structure's order.", "The structure's stability wasn't tested in HSE06.", "The remaining notes are on the crystal's structure and ground state.", "In our tests on five chlorides and bromides, the gap in r²SCAN with a U was up to 1.5 eV too narrow. We have tested no fluoride, whose gap may be several eV too narrow.", "r²SCAN+U can choose the wrong magnetic order, or give one to a crystal that really has none.", "A U can give moments to a compound with one d electron that really has none, as it does the metal SrVO₃, and VO₂, whose ions really pair."], "structure": {"cell": {"a": 9.796, "b": 7.132, "c": 8.162, "beta": 114.16}, "sites": [["Ba", "4e", 0, 0.4523, 0.25], ["Ti", "4a", 0, 0, 0], ["F", "4e", 0, 0.0615, 0.25], ["F", "8f", 0.0108, 0.2799, 0.9718], ["F", "8f", 0.2113, 0.017, 0.6058]], "relaxed_in": "r²SCAN+U (U = 1.4 eV on Ti)", "starting_structure": "a calculated one from the Alexandria database"}, "values": {"electronic_permittivity": 2.07, "refractive_index": 1.44, "principal_refractive_indices": [1.43, 1.438, 1.447], "birefringence": 0.016, "reflectance_below_the_gap": 0.032, "electronic_polarisability_Å3_per_formula_unit": 8.16, "electronic_permittivity_tensor": [[2.08, 0, 0.02], [0, 2.07, 0], [0.02, 0, 2.06]], "born_charges_e": [{"site": "Ba", "mean": 2.64, "tensor": [[2.64, 0, 0.01], [0, 2.65, 0], [0.01, 0, 2.64]]}, {"site": "Ti", "mean": 3.46, "tensor": [[3.75, -0.19, 0.3], [-0.13, 3.35, 0.1], [0.29, 0.18, 3.26]]}, {"site": "F1", "mean": -1.19, "tensor": [[-0.84, 0, 0.55], [0, -0.92, 0], [0.55, 0, -1.82]]}, {"site": "F2", "mean": -1.23, "tensor": [[-0.73, -0.08, 0.21], [-0.07, -1.87, 0.13], [0.21, 0.13, -1.08]]}, {"site": "F3", "mean": -1.23, "tensor": [[-2.05, -0.13, -0.64], [-0.11, -0.67, -0.03], [-0.63, -0.03, -0.96]]}]}, "ground_state": {"method": "r²SCAN+U", "program": "dft", "energy_above_hull_meV_per_atom": 37, "magnetic_order": "antiferromagnetic"}, "notes_on_the_results": {"notes": ["The remaining notes are on the crystal's structure and ground state.", "The crystal lies 37 meV per atom above another structure of this formula, one from our own calculations in space group P2_12_12_1."]}, "run_times": {"this_property": ["HSE06 single point (14 atoms, 18 k-points, spin-polarised): 1.9 min on 16 vCPUs (Intel Xeon).", "HSE06 DFPT permittivity and Born charges with their ground state (14 atoms, 18 k-points, further k-points of its own for the field's response, spin-polarised): 3.2 min on 32 vCPUs (Intel Xeon).", "Together these used 2.2 vCPU-hours."]}}